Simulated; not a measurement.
{"formula": "KAgPuCl6", "space_group": "P-31c", "property": "magnetic ordering temperature, exchange couplings and magnons", "method": {"name": "r²SCAN+U (U = 1 eV on Pu) fit to collinear orders' energies, with a classical Monte Carlo", "program": "The DFT code and UppASD 6.0.2", "known_error": "Our tests had too few crystals with such spins to give its error."}, "notes": ["These values belong to the calculated collinear order, which may well not be the real one, and another order would have others.", "The couplings are from the energies of collinear orders, with the relaxed crystal held. 9 runs were made, in cells of up to 36 atoms. The k-meshes have 18 to 48 points. The order's distortion, which is averaged out of the structure, is left out of these runs too. It lowers the calculated order, so the model can understate that order's stability and its ordering temperature.", "The Curie–Weiss temperature is much rougher than an ordering temperature, and can have the wrong sign where couplings compete.", "With the same couplings, quantum spins S would have mean-field and Curie–Weiss temperatures (S + 1)/S times as large as these classical ones.", "With a U the couplings and magnons may still be too strong. Classical spins order too low, which can hide that in the temperature.", "The remaining notes are on the crystal's structure and ground state.", "An order of f orbitals can distort a crystal far more here than it really does.", "r²SCAN+U can choose the wrong magnetic order, or give one to a crystal that really has none."], "caution": "Some of these results are doubtful; see the notes after them.", "values": {"curie_temperature_K": null}, "structure": {"cell": {"a": 6.904, "c": 13.748}, "sites": [["K", "2b", 0, 0, 0], ["Ag", "2c", "1/3", "2/3", 0.25], ["Pu", "2d", "2/3", "1/3", 0.25], ["Cl", "12i", 0.0153, 0.3661, 0.6401]], "relaxed_in": "r²SCAN+U (U = 1 eV on Pu)", "starting_structure": "a calculated one from the Alexandria database"}, "ground_state": {"method": "r²SCAN+U", "program": "dft", "energy_above_hull_meV_per_atom": 9, "magnetic_order": "ferromagnetic", "kind_of_order_is_decided_in_this_method": false}, "notes_on_the_results": {"notes": ["Because of the f moments of Pu, none of the figures below is given as a value.", "They are fitted to E = −Σ J e·e over pairs of unit vectors, so a positive J favours parallel spins. There are 2 couplings, out to 7.9 Å, which take in those of longer bonds. Of the couplings, 1 is too small to tell from none, and taken as none. The fit misses the energies by 0.00 meV per spin, where those energies span 0.36 meV per spin. The spins are Pu 4.0 μB, by the orders' net moments. Spin–orbit coupling is left out, and the functional describes the f moments of Pu badly, so what follows may be far from the truth.", "The chief couplings in meV, each with the first atom's number of such neighbours: Pu–Pu +0.09 (6 at 6.90 Å).", "All of one atom's couplings add up to: Pu +0.53 meV.", "In the model this order is stable against every small turn, so no spiral, canting or other order lies lower.", "In a classical Monte Carlo (UppASD) it orders at 1.0 K, against 2.1 K in mean field. In one direction its order has next to no stiffness, since its layers or chains are hardly coupled or since couplings cancel, and a lone layer or chain of such spins never quite orders. So the Monte Carlo's figure is only an estimate: the temperature at which the order spreads across the finite sample that was simulated, or across one of its layers. Whether and where the real crystal orders would depend on its anisotropy and on quantum fluctuations, which are left out. The Curie–Weiss temperature is +2.1 K for these classical spins.", "Magnons, by UppASD's linear spin-wave theory without anisotropy: their band is 0.40 meV wide, and some spins twist almost freely, at least in one direction, so no stiffness is given for the long waves.", "The remaining notes are on the crystal's structure and ground state.", "The ground state's moments on plutonium are the spins alone, without the orbital moments that spin–orbit coupling brings. The real moments on plutonium, and their order, may be quite different, or they may vanish.", "The magnetic order is undecided, since the lowest states are too close to rank with confidence.", "An order of the f orbitals strains the crystal by up to 1.3% and shifts atoms by up to 0.05 Å, which is averaged out in the structure that is given."]}, "run_times": {"this_property": ["r²SCAN+U single point, 2 runs (18 atoms, 48 k-points, spin-polarised): 4.5 to 6.6 min each on 4 vCPUs (Intel Xeon).", "r²SCAN+U single point, 7 runs (36 atoms, spin-polarised): from 1.7 min (20 k-points) to 3.8 min (48 k-points) on 16 vCPUs, summing to 19 min.", "UppASD, classical Heisenberg Monte Carlo temperature scan with the model's ground state and spin waves (2 spins and 6 couplings per cell, supercells of some thousands of spins): 29 s on 16 vCPUs (AMD EPYC).", "Together these used 6.0 vCPU-hours."]}}